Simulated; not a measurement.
{"formula": "RbTlPbF4", "space_group": "I4mm", "property": "band gap", "method": {"name": "HSE06, without phonons or spin–orbit coupling, but for the values that name the coupling", "program": "dft", "known_error": "In our tests on ten halides of Tl or Pb, HSE06 without spin–orbit coupling missed the measured gap by 0.3 eV on average, either way."}, "notes": ["HSE06's band edges were sought on its k-mesh, at points where the ground state's bands lie at or near their edges, and where its own levels pointed to a narrower gap. So a place that symmetry doesn't fix is usually taken from those bands, and is only rough.", "The change that spin–orbit coupling makes to the gap is from HSE06 made self-consistent with it.", "In our tests on five halides of Tl or Pb, HSE06's gap with the coupling was 0.4 to 1.0 eV narrower than the measured one.", "Coordinates of k are in the reciprocal axes of the conventional cell."], "structure": {"cell": {"a": 4.044, "c": 17.61}, "sites": [["Rb", "2a", 0, 0, 0], ["Tl", "2a", 0, 0, 0.3305], ["Pb", "2a", 0, 0, 0.6814], ["F", "2a", 0, 0, 0.4581], ["F", "2a", 0, 0, 0.8381], ["F", "4b", 0, 0.5, 0.1189]], "relaxed_in": "r²SCAN", "starting_structure": "a calculated one from the Alexandria database"}, "values": {"band_gap_eV": 4.42, "gap_type": "indirect", "valence_top_at": "zone-boundary point k = (0.5, 0, 0.5)", "conduction_bottom_at": "near k = (0.4, 0, 1)", "least_direct_gap_eV": 4.46, "least_direct_gap_at": "near k = (0.43, 0, 1)", "band_gap_with_spin_orbit_eV": 4.2, "least_direct_gap_with_spin_orbit_eV": 4.24}, "ground_state": {"method": "r²SCAN", "program": "dft", "energy_above_hull_meV_per_atom": 69, "band_gap_eV": 3.77, "band_gap_with_spin_orbit_eV": 3.55, "magnetic_order": "none"}, "notes_on_the_results": {"notes": ["At their nearest, the two edges' k-points lie 0.24 Å⁻¹ apart."]}, "run_times": {"this_property": ["HSE06 single point with band energies, 2 runs (7 atoms, bands at 5 k-points): 8 s (25 k-points) and 14 s (75 k-points) on 16 vCPUs (Intel Xeon).", "HSE06+SOC single point with band energies (7 atoms, 25 k-points, bands at 5 k-points): 85 s on 16 vCPUs (Intel Xeon).", "Together these used 29 vCPU-minutes."]}}